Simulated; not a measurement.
{"formula": "Na4Np3TaN8", "space_group": "R-3m", "property": "magnetic ground state among collinear orders", "method": {"name": "r²SCAN", "program": "dft", "known_error": "On compounds of Ce, Yb and the actinides in our tests, it told rightly whether a magnet has a net moment or is an antiferromagnet in 29 of 41, and gave moments to 30 of 43 that have no magnetic order."}, "notes": ["The moments are spins alone, and a site's is that within a sphere whose radius is about 0.4 of its atom's shortest bond.", "A label such as N1 counts that element's sites, in the structure's order.", "The values with spin–orbit coupling rest on a further run, with no atom moved and the spins started along c. All the others leave it out. A small change in an actinide's spin doesn't show that the coupling matters little.", "The polarisation is averaged over about 0.1 eV.", "A partly filled 5f shell has several states in r²SCAN, and a calculation can end in one that is up to 0.1 eV per atom above the lowest, with another gap and another ranking of the magnetic orders. In our tests, r²SCAN's volumes for metals with moments on uranium, plutonium or americium ran from 6% too small to 15% too large.", "The moments on neptunium are the spins alone, without the orbital moment, which opposes the spin and is usually as large or larger. The real moments on neptunium, and their order, may be quite different, and in many such metals they vanish.", "r²SCAN can give a metal moments that are too large, or that the real one lacks, and can choose the wrong order."], "caution": "Some of these results are doubtful; see the notes after them.", "structure": {"cell": {"a": 6.767, "c": 16.906}, "sites": [["Na", "3a", 0, 0, 0], ["Na", "9e", 0.5, 0, 0], ["Np", "9d", 0.5, 0, 0.5], ["Ta", "3b", 0, 0, 0.5], ["N", "6c", 0, 0, 0.2293], ["N", "18h", 0.1595, 0.8405, 0.5626]], "relaxed_in": "r²SCAN", "starting_structure": "a calculated one from the Alexandria database"}, "values": {"magnetic_order": "ferromagnetic", "kind_of_order_is_decided_in_this_method": false, "net_moment_μB_per_formula_unit": 6.0, "magnetisation_T": 0.31, "site_moments_μB": {"Np": 1.95, "N1": -0.16, "N2": -0.12}, "spin_polarisation_at_fermi_level_percent": 100, "whole_band_gap_of_the_insulating_spin_eV": 1.91, "with_spin_orbit": {"sizes_of_spin_moments_μB": {"Np": 1.78, "N": 0.11}, "net_spin_moment_μB_per_formula_unit": 5.62}, "without_it_on_the_same_k_points": {"sizes_of_spin_moments_μB": {"Np": 1.95, "N": 0.13}, "net_spin_moment_μB_per_formula_unit": 6.0}, "list_of_orders": [{"order": "parallel spins", "energy_meV_per_magnetic_atom": 0}, {"order": "spins opposed in none of the Np–Np pairs at 3.38 Å and all at 5.96 Å", "energy_meV_per_magnetic_atom": 0.9}, {"order": "spins opposed in 1/3 of the Np–Np pairs at 3.38 Å and 1/3 at 5.96 Å", "energy_meV_per_magnetic_atom": 54}, {"order": "spins opposed in 1/3 of the Np–Np pairs at 3.38 Å and 1/6 at 5.96 Å", "energy_meV_per_magnetic_atom": 55}]}, "ground_state": {"method": "r²SCAN", "program": "dft", "energy_above_hull_meV_per_atom": 39}, "notes_on_the_results": {"notes": ["By their coarse meshes of k-points, the list's energies can be several meV off.", "The magnetic order is undecided, since the lowest states are too close to rank with confidence. One of them has opposed spins and no net moment, and the values are for another.", "This is the lowest state found from nine collinear starts. The list's distances and energies, per Np, are from rougher runs with fewer k-points, on the structure relaxed from parallel spins. With the full k-points, and relaxed only where that promised a gain, the best other state lies 0.4 meV per Np higher. The list leaves out further states, from +137 up.", "It is a half-metal, with its gap in the minority spin. DFT can miss strong correlation in the 5f bands of neptunium, so the real states at the Fermi level may be quite different.", "The ground state's bands, in r²SCAN, touch or overlap only slightly, and that functional can close a real gap."]}}